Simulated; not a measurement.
{"material": "VPt on β-Ga₂O₃(001)", "family": "contacts to zinc oxide and gallium oxide", "design": {"semiconductor": "beta-Ga2O3", "face": "(001)", "contact": "VPt"}, "name": "VPt on β-Ga₂O₃(001)", "semiconductor": "beta-Ga2O3", "semiconductor_face": "(001)", "contact": "VPt", "contact_structure": "relaxed from COD 1538690", "contact_space_group": "P4/mmm", "spin": "none, so any magnetic order is left out", "terminating_element": null, "segregated_element": null, "method": "Periodic cells of alternating semiconductor and contact, each with two interfaces and its own orientation of the contact, which takes the strain. The learned potential PET-MAD chose each cell's endings and arrangement. The DFT code then relaxed all but the semiconductor's middle in r²SCAN (PAW, 480 eV). A barrier joins r²SCAN's Fermi level to the bulk's HSE06 band edges through the electrostatic potential in that middle. It and the interface energy are means of the cell's two interfaces. The interface energy is against the bulk semiconductor and the strained contact, whose strain energy is the learned potential's, at the chemical potentials given, which are in the middle of any range that is left free, and against the pure element for any added atoms. That with no reservoir has each cell at the potentials that favour it least, of those that the two crystals allow. A relaxation has settled once its forces are under 0.12 eV/Å and the next step promises under 0.03 eV, or once they are under 0.35 eV/Å and two steps have gained under 0.03 eV.", "check_against_measurements": {"summary": "This method failed its comparison with measurements on such contacts. Against published electron barriers of 28 contacts on ZnO and β-Ga₂O₃, it was 0.57 eV off (root mean square), and 0.28 eV too low on average. The difference between two contacts was 0.75 eV off, which is worse than the 0.25 eV of predicting none, as it makes barriers vary with the metal far more than measured ones do. Compounds and interface energies are unchecked. That comparison came before the search was made to favour stoichiometric faces, and a rerun of most of its cases was still worse than predicting none. The calculated gaps of ZnO and β-Ga₂O₃ are only 2.50 and 4.19 eV, against a measured 3.35 (as quoted in Allen's thesis, University of Canterbury, 2008) and 4.88 (as quoted by Mock et al., Physical Review B 96, 245205, 2017), so hole barriers are probably too low. So these values are this method's, and aren't known to be a real contact's.", "properties": {}}, "notes": ["with one cell, the barrier is that of the arrangement found, and another search could give a different one", "every interface is clean and at 0 K; the search lets the outer 3 to 4 Å of each crystal mix, which for a reactive metal can take up most or all of the contact, as that may be only 11 Å thick", "the search is short and can miss the lowest arrangement, and the barriers have no image lowering or band bending", "the k-mesh is shifted to leave out the zone's centre, so states at a band's very edge aren't sampled; a negative barrier means that the Fermi level lies in the band, and its size is rough", "in choosing the cells, any more or less O than a stoichiometric face has was priced at whichever end of the semiconductor's range of chemical potentials favours it least"], "caution": "Some of these results are doubtful; see the notes after them.", "electron_barrier_eV": -0.04, "hole_barrier_eV": 4.23, "hse06_band_gap_eV": 4.19, "interface_energy_J_per_m2": 0.68, "interface_energy_with_no_reservoir_J_per_m2": 1.84, "values_are": "means over the cells", "cells_without_a_result": 0, "barrier_standard_error_eV": 0.27, "barrier_standard_error_is": "from the 0.27 eV by which such a contact's cells usually scatter", "chemical_potentials_against_the_elements_eV": {"Ga": -2.61, "O": -1.74, "V": -0.62, "Pt": -0.62}, "cells": [{"contact_face": "(001)", "contact_strains_percent": [2.1, 1.2], "area_angstrom2": 74.5, "formula": "Ga65O103Pt30V32", "electron_barrier_eV": -0.04, "hole_barrier_eV": 4.23, "interface_energy_J_per_m2": 0.68, "k_mesh": [4, 2, 1], "largest_force_eV_per_angstrom": 0.092, "relaxation_settled": true, "thickest_mixed_layer_angstrom": 0.7, "contact_atoms": 62, "contact_atoms_over_3.6_angstrom_from_the_semiconductors": 33, "structure_from_the_learned_potential": {"lattice_angstrom": [[-6.077, 0.0, 0.0], [0.0, -12.256, 0.0], [-0.239, 5.094, 36.52]], "species": ["Pt", "Pt", "Pt", "Pt", "Pt", "Pt", "Pt", "Pt", "Pt", "Pt", "Ga", "V", "V", "V", "V", "V", "V", "V", "O", "O", "O", "O", "O", "O", "O", "O", "Ga", "Ga", "O", "O", "Ga", "Ga", "O", "O", "Ga", "Ga", "Ga", "Ga", "O", "O", "O", "O", "O", "O", "O", "O", "Ga", "Ga", "Ga", "Ga", "O", "O", "O", "O", "Ga", "Ga", "Ga", "Ga", "O", "O", "O", "O", "O", "O", "O", "O", "Ga", "Ga", "Ga", "Ga", "O", "O", "O", "O", "Ga", "Ga", "Ga", "Ga", "O", "O", "O", "O", "O", "O", "O", "O", "Ga", "Ga", "Ga", "Ga", "O", "O", "O", "O", "Ga", "Ga", "Ga", "Ga", "O", "O", "O", "O", "O", "O", "O", "O", "Ga", "Ga", "Ga", "Ga", "O", "O", "O", "O", "Ga", "Ga", "Ga", "Ga", "O", "O", "O", "O", "O", "O", "O", "O", "Ga", "Ga", "Ga", "Ga", "O", "O", "O", "O", "Ga", "Ga", "Ga", "Ga", "O", "O", "O", "O", "O", "O", "O", "O", "Ga", "Ga", "Ga", "Ga", "O", "O", "O", "O", "Ga", "Ga", "Ga", "Ga", "O", "O", "O", "O", "O", "O", "O", "O", "Ga", "Ga", "Ga", "Ga", "O", "O", "Ga", "O", "Ga", "Ga", "O", "Ga", "O", "O", "O", "O", "O", "O", "O", "V", "V", "V", "V", "V", "Pt", "Pt", "Pt", "Pt", "Pt", "Pt", "Pt", "Pt", "Pt", "Pt", "V", "V", "V", "V", "V", "V", "V", "V", "V", "V", "Pt", "Pt", "Pt", "Pt", "Pt", "Pt", "Pt", "Pt", "Pt", "Pt", "V", "V", "V", "V", "V", "V", "V", "V", "V", "V"], "cartesian_positions_angstrom": [[-1.55, -2.164, -14.745], [-5.22, -0.938, -14.682], [-0.291, -4.669, -14.66], [-1.584, -8.334, -14.649], [-0.379, -10.768, -14.633], [-4.0, -3.38, -14.657], [-3.978, -9.581, -14.593], [-2.771, -5.923, -14.563], [-5.194, -7.111, -14.554], [-2.786, -12.006, -14.366], [-2.114, -3.992, -13.036], [-5.861, -8.876, -12.801], [-4.768, -11.414, -12.685], [-1.096, -0.625, -12.579], [-0.806, -6.663, -12.525], [-1.702, -10.569, -12.442], [-3.077, -7.221, -12.402], [-4.37, -1.317, -12.344], [-1.455, -8.459, -11.694], [-4.427, -8.549, -11.687], [-5.974, -1.944, -11.69], [-2.695, -1.808, -11.675], [-1.455, -11.859, -10.864], [-4.504, -12.081, -10.849], [-0.142, -6.127, -10.828], [-3.118, -6.228, -10.785], [-2.988, -2.796, -10.13], [-6.054, -2.857, -10.104], [-4.509, -3.843, -10.086], [-1.508, -3.857, -10.032], [-4.476, -8.981, -9.915], [-1.438, -8.952, -9.896], [-2.954, -9.97, -9.866], [-6.003, -9.947, -9.765], [-4.635, -5.75, -9.644], [-2.99, -11.869, -9.56], [-1.585, -5.733, -9.562], [-6.038, -11.853, -9.542], [-0.004, -1.452, -8.88], [-3.03, -1.446, -8.861], [-4.578, -7.557, -8.787], [-1.532, -7.557, -8.755], [-0.002, -5.495, -8.207], [-3.05, -5.504, -8.196], [-4.535, -11.658, -8.163], [-1.5, -11.662, -8.154], [-4.545, -1.279, -7.408], [-1.507, -1.281, -7.403], [-3.051, -7.362, -7.371], [-6.083, -7.368, -7.371], [-4.556, -3.202, -7.234], [-1.514, -3.204, -7.224], [-3.051, -9.315, -7.169], [-0.012, -9.308, -7.121], [-3.037, -4.186, -6.834], [-6.071, -4.188, -6.831], [-4.568, -10.322, -6.804], [-1.531, -10.321, -6.801], [-4.565, -6.997, -6.258], [-3.029, -0.932, -6.283], [-1.526, -6.995, -6.256], [0.012, -0.932, -6.285], [-4.558, -10.787, -5.052], [-3.039, -4.627, -5.07], [-1.524, -10.788, -5.051], [0.001, -4.631, -5.069], [-4.557, -7.505, -4.484], [-3.038, -1.377, -4.484], [-1.519, -7.505, -4.484], [0.0, -1.377, -4.484], [-4.557, -2.371, -4.196], [-3.038, -8.498, -4.196], [-1.519, -2.371, -4.196], [0.0, -8.498, -4.196], [-4.557, -4.28, -3.866], [-3.038, -10.408, -3.866], [-1.519, -4.28, -3.866], [0.0, -10.408, -3.866], [-4.557, -6.171, -3.178], [-3.038, -0.043, -3.178], [-1.519, -6.171, -3.178], [0.0, -0.043, -3.178], [-4.557, -10.242, -2.462], [-3.038, -4.115, -2.462], [-1.519, -10.242, -2.462], [0.0, -4.115, -2.462], [-4.557, -12.133, -1.775], [-3.038, -6.005, -1.775], [-1.519, -12.133, -1.775], [0.0, -6.005, -1.775], [-4.557, -1.787, -1.445], [-3.038, -7.915, -1.445], [-1.519, -1.787, -1.445], [0.0, -7.915, -1.445], [-4.557, -8.908, -1.156], [-3.038, -2.78, -1.156], [-1.519, -8.908, -1.156], [0.0, -2.78, -1.156], [-4.557, -5.652, -0.616], [-3.038, -11.78, -0.616], [-1.519, -5.652, -0.616], [0.0, -11.78, -0.616], [-4.557, -9.376, 0.616], [-3.038, -3.248, 0.616], [-1.519, -9.376, 0.616], [0.0, -3.248, 0.616], [-4.557, -6.119, 1.156], [-3.038, -12.247, 1.156], [-1.519, -6.119, 1.156], [0.0, -12.247, 1.156], [-4.557, -0.985, 1.445], [-3.038, -7.113, 1.445], [-1.519, -0.985, 1.445], [0.0, -7.113, 1.445], [-4.557, -2.894, 1.775], [-3.038, -9.022, 1.775], [-1.519, -2.894, 1.775], [0.0, -9.022, 1.775], [-4.557, -4.785, 2.462], [-3.038, -10.913, 2.462], [-1.519, -4.785, 2.462], [0.0, -10.913, 2.462], [-4.557, -8.857, 3.178], [-3.038, -2.729, 3.178], [-1.519, -8.857, 3.178], [0.0, -2.729, 3.178], [-4.557, -10.747, 3.866], [-3.038, -4.619, 3.866], [-1.519, -10.747, 3.866], [0.0, -4.619, 3.866], [-4.557, -0.401, 4.196], [-3.038, -6.529, 4.196], [-1.519, -0.401, 4.196], [0.0, -6.529, 4.196], [-4.557, -7.522, 4.484], [-3.038, -1.394, 4.484], [-1.519, -7.522, 4.484], [0.0, -1.394, 4.484], [-4.559, -4.266, 5.066], [-3.038, -10.375, 5.046], [-1.518, -4.243, 5.049], [0.0, -10.375, 5.045], [-4.57, -7.948, 6.288], [-3.028, -1.872, 6.273], [-1.517, -7.943, 6.292], [0.0, -1.875, 6.27], [0.002, -10.85, 6.787], [-1.522, -4.715, 6.793], [-3.035, -10.844, 6.792], [-4.553, -4.731, 6.824], [-4.552, -11.838, 7.154], [-3.029, -5.686, 7.185], [-1.518, -11.838, 7.162], [-0.01, -5.66, 7.253], [-4.546, -1.511, 7.389], [-1.516, -1.508, 7.402], [-3.057, -7.59, 7.424], [-6.072, -7.585, 7.438], [-3.042, -9.502, 8.115], [-0.021, -9.531, 8.138], [-4.54, -3.39, 8.158], [-1.505, -3.418, 8.186], [-6.061, -1.322, 8.794], [-1.524, -7.437, 8.849], [-3.021, -1.378, 8.844], [-4.586, -7.442, 8.88], [-6.031, -3.248, 9.407], [-1.562, -9.33, 9.453], [-4.598, -9.295, 9.475], [-3.001, -3.218, 9.627], [-4.521, -11.19, 9.878], [-1.538, -11.203, 9.894], [-6.065, -12.139, 9.944], [-3.06, -5.075, 9.994], [-1.502, -6.014, 10.044], [-3.028, 0.03, 10.064], [-6.01, -5.076, 10.223], [-4.483, -6.292, 10.545], [-3.106, -9.067, 10.714], [-0.072, -9.082, 10.745], [-4.612, -2.931, 10.804], [-1.304, -2.893, 10.824], [-2.936, -0.944, 11.607], [-5.974, -0.529, 11.672], [-1.664, -6.871, 11.68], [-4.627, -1.64, 12.232], [-6.004, -3.552, 12.24], [-3.038, -8.116, 12.232], [-0.555, -8.203, 12.227], [-1.271, -1.668, 12.4], [-1.779, -9.332, 14.212], [-5.389, -8.135, 14.319], [-1.814, -3.244, 14.336], [-3.055, -0.809, 14.391], [-4.246, -4.428, 14.383], [-0.574, -5.65, 14.362], [-4.23, -10.582, 14.405], [-0.614, -11.818, 14.432], [-5.494, -2.023, 14.47], [-3.015, -6.877, 14.478], [-6.029, -9.946, 16.174], [-3.556, -8.797, 16.186], [-1.159, -7.576, 16.161], [-4.881, -0.124, 16.21], [-2.405, -11.158, 16.16], [-6.075, -3.887, 16.206], [-3.628, -2.624, 16.202], [-1.227, -1.382, 16.215], [-4.887, -6.263, 16.154], [-2.361, -5.04, 16.207], [-1.791, -9.358, 18.127], [-5.436, -8.128, 18.09], [-3.012, -6.904, 18.067], [-0.581, -11.804, 18.127], [-4.222, -10.578, 18.121], [-1.797, -3.23, 18.136], [-5.448, -2.003, 18.133], [-3.015, -0.775, 18.104], [-0.578, -5.684, 18.107], [-4.225, -4.454, 18.112], [-6.045, -9.949, 20.015], [-3.64, -8.705, 20.034], [-1.229, -7.469, 19.998], [-4.803, -0.183, 20.046], [-2.408, -11.247, 20.025], [-6.026, -3.852, 20.05], [-3.64, -2.609, 20.024], [-1.19, -1.388, 20.052], [-4.806, -6.289, 20.02], [-2.42, -5.114, 20.027]]}, "structure_relaxed_in_r2scan": {"lattice_angstrom": [[-6.077, 0.0, 0.0], [0.0, -12.256, 0.0], [-0.235, 5.06, 36.491]], "species": ["Pt", "Pt", "Pt", "Pt", "Pt", "Pt", "Pt", "Pt", "Pt", "Pt", "Ga", "V", "V", "V", "V", "V", "V", "V", "O", "O", "O", "O", "O", "O", "O", "O", "Ga", "Ga", "O", "O", "Ga", "Ga", "O", "O", "Ga", "Ga", "Ga", "Ga", "O", "O", "O", "O", "O", "O", "O", "O", "Ga", "Ga", "Ga", "Ga", "O", "O", "O", "O", "Ga", "Ga", "Ga", "Ga", "O", "O", "O", "O", "O", "O", "O", "O", "Ga", "Ga", "Ga", "Ga", "O", "O", "O", "O", "Ga", "Ga", "Ga", "Ga", "O", "O", "O", "O", "O", "O", "O", "O", "Ga", "Ga", "Ga", "Ga", "O", "O", "O", "O", "Ga", "Ga", "Ga", "Ga", "O", "O", "O", "O", "O", "O", "O", "O", "Ga", "Ga", "Ga", "Ga", "O", "O", "O", "O", "Ga", "Ga", "Ga", "Ga", "O", "O", "O", "O", "O", "O", "O", "O", "Ga", "Ga", "Ga", "Ga", "O", "O", "O", "O", "Ga", "Ga", "Ga", "Ga", "O", "O", "O", "O", "O", "O", "O", "O", "Ga", "Ga", "Ga", "Ga", "O", "O", "O", "O", "Ga", "Ga", "Ga", "Ga", "O", "O", "O", "O", "O", "O", "O", "O", "Ga", "Ga", "Ga", "Ga", "O", "O", "Ga", "O", "Ga", "Ga", "O", "Ga", "O", "O", "O", "O", "O", "O", "O", "V", "V", "V", "V", "V", "Pt", "Pt", "Pt", "Pt", "Pt", "Pt", "Pt", "Pt", "Pt", "Pt", "V", "V", "V", "V", "V", "V", "V", "V", "V", "V", "Pt", "Pt", "Pt", "Pt", "Pt", "Pt", "Pt", "Pt", "Pt", "Pt", "V", "V", "V", "V", "V", "V", "V", "V", "V", "V"], "cartesian_positions_angstrom": [[-1.523, -2.185, -14.718], [-5.188, -0.95, -14.679], [-0.308, -4.702, -14.654], [-1.579, -8.349, -14.624], [-0.343, -10.794, -14.716], [-3.985, -3.415, -14.646], [-3.964, -9.571, -14.562], [-2.79, -5.96, -14.604], [-5.2, -7.121, -14.598], [-2.753, -11.995, -14.479], [-2.132, -4.061, -13.053], [-5.805, -8.894, -12.84], [-4.837, -11.391, -12.687], [-1.16, -0.582, -12.568], [-0.832, -6.633, -12.548], [-1.569, -10.512, -12.514], [-3.094, -7.442, -12.538], [-4.46, -1.323, -12.341], [-1.445, -8.522, -11.658], [-4.566, -8.393, -11.565], [-6.025, -1.944, -11.666], [-2.765, -1.709, -11.636], [-1.443, -11.813, -10.819], [-4.53, -12.018, -10.83], [-0.143, -6.112, -10.801], [-3.058, -6.283, -10.795], [-2.998, -2.782, -10.156], [-6.06, -2.868, -10.09], [-4.508, -3.847, -10.042], [-1.524, -3.836, -9.961], [-4.515, -8.97, -9.859], [-1.468, -8.957, -9.877], [-2.997, -9.949, -9.765], [-6.03, -9.929, -9.632], [-4.61, -5.788, -9.762], [-2.986, -11.856, -9.595], [-1.595, -5.74, -9.585], [-6.043, -11.832, -9.539], [0.002, -1.45, -8.854], [-3.031, -1.433, -8.849], [-4.575, -7.534, -8.735], [-1.526, -7.562, -8.716], [-0.005, -5.486, -8.182], [-3.024, -5.493, -8.169], [-4.546, -11.657, -8.126], [-1.511, -11.657, -8.109], [-4.547, -1.262, -7.416], [-1.51, -1.26, -7.406], [-3.05, -7.326, -7.374], [-6.079, -7.326, -7.376], [-4.552, -3.182, -7.17], [-1.51, -3.176, -7.149], [-3.054, -9.285, -7.078], [-0.008, -9.276, -7.024], [-3.031, -4.178, -6.842], [-6.069, -4.186, -6.84], [-4.57, -10.312, -6.802], [-1.529, -10.302, -6.801], [-4.561, -6.967, -6.224], [-3.034, -0.926, -6.259], [-1.524, -6.974, -6.226], [0.011, -0.922, -6.26], [-4.557, -10.773, -5.024], [-3.038, -4.603, -5.046], [-1.523, -10.77, -5.024], [0.002, -4.607, -5.044], [-4.557, -7.505, -4.484], [-3.038, -1.377, -4.484], [-1.519, -7.505, -4.484], [0.0, -1.377, -4.484], [-4.557, -2.371, -4.196], [-3.038, -8.498, -4.196], [-1.519, -2.371, -4.196], [0.0, -8.498, -4.196], [-4.557, -4.28, -3.866], [-3.038, -10.408, -3.866], [-1.519, -4.28, -3.866], [0.0, -10.408, -3.866], [-4.557, -6.171, -3.178], [-3.038, -0.043, -3.178], [-1.519, -6.171, -3.178], [0.0, -0.043, -3.178], [-4.557, -10.242, -2.462], [-3.038, -4.115, -2.462], [-1.519, -10.242, -2.462], [0.0, -4.115, -2.462], [-4.557, -12.133, -1.775], [-3.038, -6.005, -1.775], [-1.519, -12.133, -1.775], [0.0, -6.005, -1.775], [-4.557, -1.787, -1.445], [-3.038, -7.915, -1.445], [-1.519, -1.787, -1.445], [0.0, -7.915, -1.445], [-4.557, -8.908, -1.156], [-3.038, -2.78, -1.156], [-1.519, -8.908, -1.156], [0.0, -2.78, -1.156], [-4.557, -5.652, -0.616], [-3.038, -11.78, -0.616], [-1.519, -5.652, -0.616], [0.0, -11.78, -0.616], [-4.557, -9.376, 0.616], [-3.038, -3.248, 0.616], [-1.519, -9.376, 0.616], [0.0, -3.248, 0.616], [-4.557, -6.119, 1.156], [-3.038, -12.247, 1.156], [-1.519, -6.119, 1.156], [0.0, -12.247, 1.156], [-4.557, -0.985, 1.445], [-3.038, -7.113, 1.445], [-1.519, -0.985, 1.445], [0.0, -7.113, 1.445], [-4.557, -2.894, 1.775], [-3.038, -9.022, 1.775], [-1.519, -2.894, 1.775], [0.0, -9.022, 1.775], [-4.557, -4.785, 2.462], [-3.038, -10.913, 2.462], [-1.519, -4.785, 2.462], [0.0, -10.913, 2.462], [-4.557, -8.857, 3.178], [-3.038, -2.729, 3.178], [-1.519, -8.857, 3.178], [0.0, -2.729, 3.178], [-4.557, -10.747, 3.866], [-3.038, -4.619, 3.866], [-1.519, -10.747, 3.866], [0.0, -4.619, 3.866], [-4.557, -0.401, 4.196], [-3.038, -6.529, 4.196], [-1.519, -0.401, 4.196], [0.0, -6.529, 4.196], [-4.557, -7.522, 4.484], [-3.038, -1.394, 4.484], [-1.519, -7.522, 4.484], [0.0, -1.394, 4.484], [-4.56, -4.28, 5.037], [-3.037, -10.393, 5.02], [-1.518, -4.263, 5.026], [0.0, -10.398, 5.023], [-4.571, -7.97, 6.254], [-3.026, -1.893, 6.246], [-1.521, -7.947, 6.27], [0.002, -1.879, 6.25], [0.003, -10.862, 6.792], [-1.527, -4.718, 6.798], [-3.033, -10.85, 6.791], [-4.561, -4.73, 6.824], [-4.548, -11.86, 7.088], [-3.038, -5.698, 7.113], [-1.52, -11.862, 7.085], [-0.012, -5.684, 7.172], [-4.542, -1.533, 7.401], [-1.514, -1.527, 7.411], [-3.07, -7.602, 7.439], [-6.069, -7.607, 7.447], [-3.036, -9.512, 8.086], [-0.03, -9.541, 8.11], [-4.563, -3.396, 8.129], [-1.486, -3.42, 8.161], [-6.063, -1.319, 8.788], [-1.529, -7.438, 8.821], [-3.025, -1.387, 8.791], [-4.579, -7.466, 8.821], [-6.022, -3.272, 9.425], [-1.581, -9.344, 9.457], [-4.612, -9.287, 9.503], [-2.975, -3.206, 9.692], [-4.539, -11.202, 9.829], [-1.55, -11.226, 9.827], [-6.079, -12.146, 9.976], [-3.045, -5.075, 9.957], [-1.497, -6.03, 10.059], [-3.044, 0.029, 10.028], [-5.994, -5.102, 10.184], [-4.461, -6.268, 10.641], [-3.102, -9.058, 10.677], [-0.096, -9.097, 10.711], [-4.611, -2.925, 10.777], [-1.31, -2.91, 10.814], [-2.938, -0.991, 11.516], [-6.004, -0.494, 11.715], [-1.632, -6.874, 11.697], [-4.643, -1.644, 12.208], [-5.97, -3.589, 12.283], [-3.029, -8.098, 12.237], [-0.586, -8.27, 12.244], [-1.288, -1.697, 12.38], [-1.767, -9.411, 14.234], [-5.381, -8.193, 14.297], [-1.787, -3.301, 14.332], [-3.028, -0.882, 14.363], [-4.242, -4.48, 14.273], [-0.579, -5.701, 14.279], [-4.205, -10.642, 14.361], [-0.607, -11.872, 14.35], [-5.457, -2.068, 14.455], [-2.998, -6.931, 14.45], [-6.017, -9.974, 16.129], [-3.549, -8.848, 16.162], [-1.165, -7.642, 16.127], [-4.859, -0.194, 16.17], [-2.379, -11.218, 16.132], [-6.054, -3.935, 16.164], [-3.606, -2.702, 16.162], [-1.192, -1.434, 16.172], [-4.887, -6.292, 16.095], [-2.355, -5.071, 16.191], [-1.776, -9.404, 18.092], [-5.421, -8.178, 18.056], [-3.004, -6.958, 18.041], [-0.581, -11.855, 18.078], [-4.21, -10.627, 18.083], [-1.785, -3.28, 18.094], [-5.438, -2.05, 18.108], [-3.014, -0.831, 18.079], [-0.564, -5.735, 18.064], [-4.219, -4.508, 18.048], [-6.001, -9.996, 20.001], [-3.624, -8.777, 20.031], [-1.216, -7.535, 19.968], [-4.81, -0.2, 20.021], [-2.393, -11.311, 19.979], [-6.011, -3.9, 20.022], [-3.615, -2.668, 19.99], [-1.205, -1.423, 20.018], [-4.779, -6.319, 19.983], [-2.406, -5.162, 19.997]]}}], "notes_on_the_results": {"notes": ["at electron barriers under 0.31 eV the Fermi level is inside r²SCAN's own conduction band, whose electrons may hold the barrier up", "the search could add or remove atoms at the chemical potentials given, as if from a reservoir, and the interface energy includes what that gained; had the two crystals been their only source, with pure elements left over, the same cells would give 1.84 J/m², or less if those elements reacted in turn", "the valence edge is the highest level on the k-mesh, without spin–orbit coupling, so the gap and the hole barrier may be a little over this method's converged values"]}, "run_times": ["structure search with the learned potential PET-MAD, 3 runs (230 to 231 atoms): 651 to 1,152 s each on 16 vCPUs (AMD EPYC, Intel Xeon).", "r²SCAN relaxation (230 atoms): 709 s on 16 vCPUs (AMD EPYC).", "r²SCAN single point (230 atoms): 839 s on 16 vCPUs (AMD EPYC)."]}